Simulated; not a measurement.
{"formula": "Li6H4O", "space_group": "Cmcm", "property": "Bader charges", "method": {"name": "r²SCAN, with Bader's analysis of the density", "program": "our DFT code", "known_error": "In our tests on over 100 crystals, our DFT code's and VASP's mean charges of an element differed by 0.01 e in the median, and by about 0.3 e at most, in perchlorates, where our DFT code's match a calculation with all the electrons."}, "notes": ["A Bader charge is not an oxidation state: in a salt it's usually smaller, and in an alloy it also counts how the atoms share the space.", "Our own script averages the atoms' charges, and gives any maximum of the density on a bond between two like atoms of a non-metal or metalloid to those atoms.", "The remaining notes are on the crystal's structure and ground state.", "The gap in r²SCAN is typically 20 to 30% too narrow, by our tests."], "structure": {"cell": {"a": 2.818, "b": 9.38, "c": 13.67}, "sites": [["Li", "4a", 0, 0, 0], ["Li", "4c", 0, 0.2062, 0.25], ["Li", "8f", 0, 0.2739, 0.5909], ["Li", "8f", 0, 0.4337, 0.1704], ["O", "4c", 0, 0.8365, 0.25], ["H", "8f", 0, 0.0944, 0.132], ["H", "8f", 0, 0.3622, 0.0429]], "relaxed_in": "r²SCAN", "starting_structure": "a calculated one from the Alexandria database"}, "values": {"mean_charges_e": {"Li": 0.87, "O": -1.73, "H": -0.87}, "mean_basin_volumes_Å3": {"Li": 3.3, "O": 18.6, "H": 13.0}}, "ground_state": {"method": "r²SCAN", "program": "our DFT code", "energy_above_hull_meV_per_atom": 55, "magnetic_order": "none"}, "run_times": {"this_property": ["Our DFT code, r²SCAN single point with Bader charges (22 atoms, 216 k-points): 24 s on 4 vCPUs (Intel Xeon)."]}}